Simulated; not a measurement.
{"formula": "CaCd2Sb2", "space_group": "P-3m1", "property": "electronic permittivity and Born charges", "method": {"name": "HSE06 perturbation theory, with the ions held, on the structure from r²SCAN+rVV10", "program": "dft", "known_error": "In our tests of HSE06 on 19 crystals without moments, the electronic permittivity was typically 2% from the measured one, and at worst 35% too low."}, "notes": ["The indices and the reflectance, at normal incidence, hold well below the gap and above the vibrations, and the polarisability is by Clausius and Mossotti's relation. A single permittivity is a mean over directions, and the single index and the reflectance follow from the mean electronic permittivity. The principal indices are listed lowest first, and the birefringence is their spread.", "Tensors have x along a and y in the plane of a and b, and a Born tensor is that of the atom at its site's listed position, with a row for each direction of the field.", "The structure's stability wasn't tested in HSE06.", "The values leave out spin–orbit coupling.", "The remaining notes are on the crystal's structure and ground state.", "Without spin–orbit coupling, a narrow gap in r²SCAN+rVV10 of a compound of Sb, Te, Hg or Tl can be too wide as well as too narrow.", "With spin–orbit coupling a gap in r²SCAN+rVV10 is usually too narrow, so it needn't be nearer the real one than the gap without."], "caution": "Some of these results are doubtful; see the notes after them.", "structure": {"cell": {"a": 4.656, "c": 7.568}, "sites": [["Ca", "1a", 0, 0, 0], ["Cd", "2d", "1/3", "2/3", 0.3706], ["Sb", "2d", "1/3", "2/3", 0.7633]], "relaxed_in": "r²SCAN+rVV10", "starting_structure": "a measured one from the Crystallography Open Database"}, "values": {"electronic_permittivity": 12.5, "refractive_index": 3.54, "principal_refractive_indices": [3.479, 3.564, 3.564], "birefringence": 0.085, "reflectance_below_the_gap": 0.313, "electronic_polarisability_Å3_per_formula_unit": 26.9, "electronic_permittivity_tensor": [[12.7, 0, 0], [0, 12.7, 0], [0, 0, 12.1]], "born_charges_e": [{"site": "Ca", "mean": 2.83, "tensor": [[2.62, 0, 0], [0, 2.62, 0], [0, 0, 3.27]]}, {"site": "Cd", "mean": 2.04, "tensor": [[2.18, 0, 0], [0, 2.18, 0], [0, 0, 1.77]]}, {"site": "Sb", "mean": -3.46, "tensor": [[-3.49, 0, 0], [0, -3.49, 0], [0, 0, -3.4]]}]}, "ground_state": {"method": "r²SCAN+rVV10", "program": "dft", "energy_above_hull_meV_per_atom": 0, "magnetic_order": "none"}, "notes_on_the_results": {"notes": ["Where the gap without exact exchange is narrow or closed, as it is here, HSE06's electronic permittivity can be far off."]}, "run_times": {"this_property": ["HSE06 single point (5 atoms, 75 k-points): 12 s on 16 vCPUs (AMD EPYC).", "HSE06 DFPT permittivity and Born charges with their ground state (5 atoms, 75 k-points, 1,568-point non-uniform k-mesh for the field's response in a reduced basis, 18-point k-mesh for the exact exchange in that response): 5.9 min on 32 vCPUs (AMD EPYC).", "Together these used 3.2 vCPU-hours."]}}